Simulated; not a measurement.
{"formula": "La2Rh4GaP3", "space_group": "P-4m2", "property": "orbital make-up of the electronic states", "method": {"name": "r²SCAN, with Löwdin's projections of the states", "program": "our DFT code", "known_error": "In our tests on 61 crystals, our DFT code and VASP agreed within 0.05 eV on a centre and 1 point on a share nine times in ten, but another choice of orbitals often changes a share by 10 to 60% of itself, and typically moves a centre by 0.1 eV, or by 0.3 for an early metal's d and 0.7 for a metal's p."}, "notes": ["Our DFT code projects the states on free atoms' orbitals, made orthogonal by Löwdin's method, and our own script averages over energy, so counts and shares are approximate.", "A shell's centre is the mean energy of the middle 80% of its filled states, over all its element's atoms, and its marks are the means around their 10% and 90% points. Its count includes its share of the bonds, so a formally empty shell has one too.", "Energies are from the Fermi level, and states are counted down to −12 eV, or −17 for La 5d, Ga 4s, Ga 4p and P 3p. A shell may have gaps between its marks, so its centre is a mean and needn't be a level. Weight in a distant band can pull a mark far out, and the centre too.", "Densities of states are of both spins, and are converged to about 5%, except beside narrow peaks and in dips. Those at the Fermi level are averaged over about 0.1 eV, so beside a steep edge they take in its tail.", "The rest of the states lies in shells that aren't named, such as most elements' outer s, or in no orbital, as between the atoms. Most metals' empty p shells aren't projected on, so their neighbours' counts and shares take in part of that weight.", "The d shell of La is wide enough to take in part of the neighbours' states, so its weight in the filled states and at the Fermi level can be too high.", "The f shell of La is empty in the free atom, so its count is mixed in from other states, and its weight in the filled states and at the Fermi level depends much on the projection."], "structure": {"cell": {"a": 4.158, "c": 9.957}, "sites": [["La", "2g", 0, 0.5, 0.253], ["Rh", "1a", 0, 0, 0], ["Rh", "1b", 0.5, 0.5, 0], ["Rh", "2g", 0, 0.5, 0.6296], ["Ga", "1c", 0.5, 0.5, 0.5], ["P", "1d", 0, 0, 0.5], ["P", "2g", 0, 0.5, 0.8673]], "relaxed_in": "r²SCAN", "starting_structure": "a calculated one from the Alexandria database"}, "values": {"filled_shells": {"La 5d": {"electrons_per_atom": 2.2, "centre_eV": -3.01, "lower_mark_eV": null, "upper_mark_eV": -0.4}, "La 4f": {"electrons_per_atom": 0.2, "centre_eV": -2.2, "lower_mark_eV": -5.6, "upper_mark_eV": -0.3}, "Rh 4d": {"electrons_per_atom": 8.3, "centre_eV": -3.12, "lower_mark_eV": -5.5, "upper_mark_eV": -1.3}, "Ga 4s": {"electrons_per_atom": 1.1, "centre_eV": -7.05, "lower_mark_eV": -8.8, "upper_mark_eV": -2.2}, "Ga 4p": {"electrons_per_atom": 2.0, "centre_eV": null, "lower_mark_eV": null, "upper_mark_eV": -0.4}, "P 3p": {"electrons_per_atom": 3.5, "centre_eV": -4.52, "lower_mark_eV": -6.3, "upper_mark_eV": -1.1}}, "states_at_the_fermi_level_per_eV_per_atom": 0.68, "mean_states_per_eV_per_atom_in_ranges_from_the_fermi_level": {"−1.5 to 0 eV": 0.55, "−0.3 to 0 eV": 0.52, "0 to 0.3 eV": 0.82, "0 to 1.5 eV": 0.45}, "shares_at_the_fermi_level_percent": {"Rh 4d": 45, "La 5d": 21, "P 3p": 17, "Ga 4p": 9, "La 4f": 2, "Ga 4s": 1, "the rest": 5}, "states_at_the_fermi_level_per_eV_per_atom_of_its_element": {"La 5d": 0.71, "La 4f": 0.085, "Rh 4d": 0.77, "Ga 4s": 0.061, "Ga 4p": 0.58, "P 3p": 0.38}}, "ground_state": {"method": "r²SCAN", "program": "our DFT code", "energy_above_hull_meV_per_atom": 64, "magnetic_order": "none"}, "notes_on_the_results": {"notes": ["Part of Ga 4p lies far down, among the s bands, which pull its lower mark down to −10.1 eV, and can pull its centre too, which comes out at −3.66 eV, so neither is given as a value.", "Part of La 5d lies far down, among the s bands, which pull its lower mark down to −8.7 eV, so that isn't given as a value.", "Within 1.5 eV of the Fermi level the density of states, per eV and atom and averaged over about 0.1 eV, is highest (0.90) at +0.20 eV. It stays above half of that from −0.18 to +0.42 eV. Within 1.5 eV of the Fermi level it is lowest (0.22) at the upper end of that range."]}, "run_times": {"this_property": ["Our DFT code, r²SCAN single point with density of states (10 atoms, 324 k-points, 1,792-point k-mesh for the density of states): 31 s on 16 vCPUs (AMD EPYC)."]}}